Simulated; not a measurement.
{"formula": "Sc4FeGa12", "space_group": "Im-3m", "property": "magnetic moments under pressure", "method": {"name": "r²SCAN, from cells of slightly less and more volume with the shape and atoms relaxed, at 0 K", "program": "dft", "known_error": "In our tests of r²SCAN on three strongly magnetic metals, the net moment's fall with pressure was within 12% of the measured one in two of them, but three times too small in YFe₂, and in 29 crystals whose d ln m/d ln V was 1 or more, another meta-GGA found no magnetic order in half, and typically differed by a factor of two in the rest."}, "notes": ["The remaining notes are on the crystal's structure and ground state.", "r²SCAN puts the magnetic metals Cr, Fe and Co too low in energy beside many of their compounds, so one that has been made can seem unstable, most of all where that element is among its competing phases.", "r²SCAN can give a metal moments that are too large, or that the real one lacks, and can choose the wrong order."], "structure": {"cell": {"a": 8.275}, "sites": [["Sc", "8c", 0.25, 0.25, 0.25], ["Fe", "2a", 0, 0, 0], ["Ga", "12d", 0.25, 0, 0.5], ["Ga", "12e", 0.2866, 0, 0]], "relaxed_in": "r²SCAN", "starting_structure": "a calculated one from the Alexandria database"}, "values": {"log_moment_slope_with_log_volume": 1.41, "hydrostatic_bulk_modulus_GPa": 91.9}, "ground_state": {"method": "r²SCAN", "program": "dft", "energy_above_hull_meV_per_atom": 15, "magnetic_order": "ferromagnetic"}, "notes_on_the_results": {"notes": ["With 2% less and more volume (steps of 0.02 in ln V), and the shape and atoms relaxed, in the same magnetic order, the pressure changes by +1.92 and −1.76 GPa, which is a bulk modulus of 91.9 GPa.", "The integral of the spin density's size, which is 0.18 μB per atom, changes by −2.84% when squeezed and by +2.79% when stretched, so d ln m/d ln V is 1.41. The net moment changes by −0.017 and +0.015 μB per formula unit."]}, "run_times": {"this_property": ["r²SCAN relaxation in a fixed cell, 3 runs (17 atoms, 7×7×7 k-mesh, spin-polarised, 3 steps): 25 to 59 s each on 16 vCPUs, summing to 2.1 min."]}}